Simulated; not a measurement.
{"formula": "CaRh2PdC", "space_group": "P4/mmm", "property": "Bader charges", "method": {"name": "r²SCAN, with Bader's analysis of the density", "program": "our DFT code", "known_error": "In our tests on over 100 crystals, our DFT code's and VASP's mean charges of an element differed by 0.01 e in the median, and by about 0.3 e at most, in perchlorates, where our DFT code's match a calculation with all the electrons."}, "notes": ["A Bader charge is not an oxidation state: in a salt it's usually smaller, and in an alloy it also counts how the atoms share the space.", "Our own script averages the atoms' charges, and gives any maximum of the density on a bond between two like atoms of a non-metal or metalloid to those atoms.", "Electrons between the atoms, as in an electride, count as an atom's unless the density has a maximum there."], "values": {"mean_charges_e": {"Ca": 1.34, "Rh": -0.18, "Pd": -0.2, "C": -0.79}, "mean_basin_volumes_Å3": {"Ca": 11.6, "Rh": 17.6, "Pd": 17.6, "C": 7.9}}, "structure": {"cell": {"a": 4.09, "c": 4.325}, "sites": [["Ca", "1a", 0, 0, 0], ["Rh", "2e", 0, 0.5, 0.5], ["Pd", "1c", 0.5, 0.5, 0], ["C", "1d", 0.5, 0.5, 0.5]], "relaxed_in": "r²SCAN", "starting_structure": "a calculated one from the Alexandria database"}, "ground_state": {"method": "r²SCAN", "program": "our DFT code", "energy_above_hull_meV_per_atom": 50, "magnetic_order": "none"}, "run_times": {"this_property": ["Our DFT code, r²SCAN single point with Bader charges (5 atoms, 1,152 k-points): 14 s on 4 vCPUs (AMD EPYC)."]}}